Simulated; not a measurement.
{"formula": "NaAgTcF6", "space_group": "P-31c", "property": "refractive index and optical absorption", "method": {"name": "r²SCAN by independent particles, moved to HSE06's gap, without excitons, local fields, phonons or spin–orbit coupling", "program": "dft", "known_error": "We have no test on magnets, and in our tests on 54 other crystals with direct gaps over 1.2 eV, it missed the refractive index measured below the gap by 3% on average."}, "notes": ["In a magnet one shift for all transitions is crude, and those within an ion's own shell, which colour many such crystals, are missing.", "The onsets share the error of HSE06's gap. In our one test on a magnet of a 4d or 5d metal HSE06's gap was about 2 eV wider than the measured one, and in 44 magnetic insulators of 3d metals it missed by 0.7 eV on average.", "The remaining notes are on the crystal's structure and ground state.", "r²SCAN can choose the wrong magnetic order, or give one to a crystal that really has none."], "caution": "Some of these results are doubtful; see the notes after them.", "values": {"refractive_index_at_long_wavelengths": 1.59, "electronic_permittivity": 2.54, "refractive_index_at_589_nm": 1.62, "refractive_index_at_589_nm_by_polarisation": {"across c": 1.62, "along c": 1.61}, "birefringence_at_long_wavelengths": 0.018, "birefringence_at_589_nm": 0.019, "abbe_number": 31, "onset_of_direct_absorption_at_1_per_μm_eV": 4.08, "onset_above_band_gap_eV": 0.06, "onset_of_direct_absorption_at_10_per_μm_eV": 4.17, "direct_absorption_at_589_nm_per_μm": 0, "efficiency_of_an_ideal_solar_cell_0.5_μm_thick_by_direct_absorption_percent": 0.0}, "structure": {"cell": {"a": 5.703, "c": 9.475}, "sites": [["Na", "2c", "1/3", "2/3", 0.25], ["Ag", "2b", 0, 0, 0], ["Tc", "2d", "2/3", "1/3", 0.25], ["F", "12i", 0.0452, 0.3855, 0.6367]], "relaxed_in": "r²SCAN", "starting_structure": "a calculated one from the Alexandria database"}, "ground_state": {"method": "r²SCAN", "program": "dft", "energy_above_hull_meV_per_atom": 13, "magnetic_order": "antiferromagnetic", "kind_of_order_is_decided_in_this_method": false}, "notes_on_the_results": {"notes": ["Every transition is moved up by 1.53 eV, which makes the least direct gap 4.04 eV, as in HSE06. That is also its band gap, to within 0.02 eV.", "The transition across r²SCAN's least direct gap is forbidden or nearly so: its Kane energy 2|p|²/m is under 0.01 eV. No transition at that point up to 3.0 eV higher has a mean Kane energy of 1 eV.", "The polarisations' onsets lie close together: their spread, from where one reaches 1 per μm to where all do, is 0.01 eV.", "Up to 11 eV, the mean ε₂, smoothed by 0.1 eV, has 5 peaks, of which the lowest in energy and the most prominent are 0.89 at 4.5 eV, 0.71 at 5.2 eV, 3.0 at 7.9 eV and 3.7 at 10.2 eV.", "The order of its spins splits polarisations that the given structure makes alike, so the spread of the onsets is unsure, and the birefringence may owe something to that order.", "The remaining notes are on the crystal's structure and ground state.", "The magnetic order is undecided, since the lowest states are too close to rank with confidence.", "The gap depends on the order: in r²SCAN and on the same k-points, another state, with a net moment of 3.0 μB per formula unit, has a gap that is 0.17 eV narrower.", "Without a U, the gap in r²SCAN of a compound with moments on an open d shell can be several times too narrow."]}, "run_times": {"this_property": ["HSE06 single point with band energies (36 atoms, 16 k-points, bands at 5 k-points, spin-polarised): 1.8 min on 32 vCPUs (Intel Xeon).", "r²SCAN single point with independent-particle optics (36 atoms, 96 k-points, 302 bands, k·p interpolation between the k-points, spin-polarised): 7.2 min on 16 vCPUs (Intel Xeon).", "r²SCAN single point with independent-particle optics (36 atoms, 96 k-points, 1 k-point for the optics, 78 empty bands, spin-polarised): 4.2 min on 16 vCPUs (Intel Xeon).", "Together these used 4.0 vCPU-hours."]}}